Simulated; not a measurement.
{"formula": "Sr2Ir3AgSb4", "space_group": "P-4m2", "property": "plasma frequency and Fermi velocity", "method": {"name": "r²SCAN", "program": "The DFT code and BoltzTraP2 26.3.1", "known_error": "In our tests on 28 metals, its plasma frequencies missed the measured ones by 13% in the median and were mostly too high, most of all in the magnets Fe and FeSn, at 1.7 and 2.6 times the measured."}, "notes": ["BoltzTraP2 interpolated the bands from 594 irreducible k-points. The sums over the Fermi surface are at 300 K, without spin–orbit coupling. The plasma frequency is Drude's, unscreened. All electrons are taken to have one mean free path λ, which isn't calculated. Correlations that make electrons heavier are left out."], "structure": {"cell": {"a": 4.669, "c": 10.526}, "sites": [["Sr", "2g", 0, 0.5, 0.2509], ["Ir", "1a", 0, 0, 0], ["Ir", "2g", 0, 0.5, 0.6159], ["Ag", "1b", 0.5, 0.5, 0], ["Sb", "1c", 0.5, 0.5, 0.5], ["Sb", "1d", 0, 0, 0.5], ["Sb", "2g", 0, 0.5, 0.8643]], "relaxed_in": "r²SCAN", "starting_structure": "a calculated one from the Alexandria database"}, "values": {"plasma_frequency_eV": 3.97, "rms_fermi_velocity_1e5_m_per_s": 5.45, "resistivity_times_mean_free_path_1e-16_ohm_m2": 17.6, "lowest_plasma_frequency_eV": 2.51, "highest_plasma_frequency_eV": 4.53, "resistivity_times_mean_free_path_along_best_axis_1e-16_ohm_m2": 13.6, "resistivity_times_mean_free_path_along_worst_axis_1e-16_ohm_m2": 43.1}, "ground_state": {"method": "r²SCAN", "program": "dft", "energy_above_hull_meV_per_atom": 83, "magnetic_order": "none"}, "notes_on_the_results": {"notes": ["The plasma frequency is 4.53 eV in the ab plane and 2.51 along c, with a root mean square of 3.97. On their own k-mesh, these sums have 0.47 states per eV and atom at the Fermi level.", "The resistivity times λ is 13.6 × 10⁻¹⁶ Ω m² in the ab plane and 43.1 along c, with a harmonic mean of 17.6."]}, "run_times": {"this_property": ["r²SCAN single point with band energies (10 atoms, 196 k-points, bands at 40 k-points): 27 s on 4 vCPUs (AMD EPYC).", "r²SCAN single point with band energies, 6 runs (10 atoms, 196 k-points): from 15 s (bands at 105 k-points) to 48 s (bands at 320 k-points) on 16 vCPUs (AMD EPYC), summing to 3.3 min.", "BoltzTraP2, band interpolation and Boltzmann transport, 4 runs (10 atoms, 7 bands): from 3 s (40 irreducible k-points) to 6 s (594 irreducible k-points) on 4 vCPUs (AMD EPYC), summing to 16 s.", "Together these used 55 vCPU-minutes."]}}